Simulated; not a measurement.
{"formula": "ThAm2O6", "space_group": "P-3m1", "property": "orbital make-up of the electronic states", "method": {"name": "r²SCAN, with Löwdin's projections of the states", "program": "our DFT code", "known_error": "In our tests on 61 crystals, our DFT code and VASP agreed within 0.05 eV on a centre and 1 point on a share nine times in ten, but another choice of orbitals often changes a share by 10 to 60% of itself, and typically moves a centre by 0.1 eV, or by 0.3 for an early metal's d and 0.7 for a metal's p."}, "notes": ["Our DFT code projects the states on free atoms' orbitals, made orthogonal by Löwdin's method, and our own script averages over energy, so counts and shares are approximate.", "A shell's centre is the mean energy of the middle 80% of its filled states, over all its element's atoms, and its marks are the means around their 10% and 90% points. Its count includes its share of the bonds, so a formally empty shell has one too.", "What a shell has below the lowest energy that is counted, as in the 2s bands of N, O and F, is left out, so its count can be short.", "Energies are from the Fermi level, and states are counted down to −12 eV. A shell may have gaps between its marks, so its centre is a mean and needn't be a level. Weight in a distant band can pull a mark far out, and the centre too.", "In reality the 5f states of Am are much changed by spin–orbit coupling and by correlation, which are left out, so their figures are only a rough guide.", "Densities of states are of both spins, and are converged to about 5%, except beside narrow peaks and in dips. Those at the Fermi level are averaged over about 0.1 eV, so beside a steep edge they take in its tail.", "The rest of the states lies in shells that aren't named, such as most elements' outer s, or in no orbital, as between the atoms. Most metals' empty p shells aren't projected on, so their neighbours' counts and shares take in part of that weight.", "The d shells of Th and Am are wide enough to take in part of the neighbours' states, so their weight in the filled states and at the Fermi level can be too high.", "The f shell of Th is empty in the free atom, so its count is mixed in from other states, and its weight in the filled states and at the Fermi level depends much on the projection.", "These states are calculated without spin–orbit coupling, which would split Th 5f and Th 6d.", "The remaining notes are on the crystal's structure and ground state.", "Nearly all the compounds of Am from which the hull is built are copies of like elements' compounds, so a missing competing phase is likelier than usual.", "A partly filled 5f shell has several states in r²SCAN, and a calculation can end in one that is up to 0.1 eV per atom above the lowest, with another gap and another ranking of the magnetic orders. In our tests against measurement, r²SCAN bound trivalent americium too weakly, by about 0.8 eV for each Am atom, and tetravalent by 0.4. So it can make americium divalent where it really isn't.", "r²SCAN can give a metal moments that are too large, or that the real one lacks, and can choose the wrong order."], "caution": "The crystal's structure or ground state is in some doubt; see the notes after the results.", "structure": {"cell": {"a": 3.859, "c": 9.482}, "sites": [["Th", "1a", 0, 0, 0], ["Am", "2d", "1/3", "2/3", 0.3381], ["O", "2c", 0, 0, 0.259], ["O", "2d", "1/3", "2/3", 0.0887], ["O", "2d", "1/3", "2/3", 0.581]], "relaxed_in": "r²SCAN", "starting_structure": "a guess, made by putting other elements into another crystal's structure, with its cell estimated from like compounds, by learned potentials and a fit to DFT's volumes"}, "values": {"filled_shells": {"Th 6d": {"electrons_per_atom": 1.3, "centre_eV": -4.06, "lower_mark_eV": -5.0, "upper_mark_eV": -2.5}, "Th 5f": {"electrons_per_atom": 0.7, "centre_eV": -2.73, "lower_mark_eV": -4.2, "upper_mark_eV": -1.6}, "Am 6d": {"electrons_per_atom": 1.2, "centre_eV": -4.04, "lower_mark_eV": -5.0, "upper_mark_eV": -2.4}, "Am 5f": {"electrons_per_atom": 5.9, "centre_eV": -1.38, "lower_mark_eV": -3.1, "upper_mark_eV": -0.3}, "O 2p": {"electrons_per_atom": 4.7, "centre_eV": -3.18, "lower_mark_eV": -4.7, "upper_mark_eV": -1.7}}, "states_at_the_fermi_level_per_eV_per_atom": 0.57, "mean_states_per_eV_per_atom_in_ranges_from_the_fermi_level": {"−1.5 to 0 eV": 0.74, "−0.3 to 0 eV": 0.57, "0 to 0.3 eV": 0.51, "0 to 1.5 eV": 0.27}, "shares_at_the_fermi_level_percent": {"Am 5f": 66, "O 2p": 29, "Am 6d": 2, "Th 5f": 1, "the rest": 2}, "states_at_the_fermi_level_per_eV_per_atom_of_its_element": {"Th 6d": 0.023, "Th 5f": 0.031, "Am 6d": 0.039, "Am 5f": 1.7, "O 2p": 0.24}}, "ground_state": {"method": "r²SCAN", "program": "our DFT code", "energy_above_hull_meV_per_atom": 27, "magnetic_order": "ferromagnetic", "kind_of_order_is_decided_in_this_method": false}, "notes_on_the_results": {"notes": ["Within 1.5 eV of the Fermi level the density of states, per eV and atom and averaged over about 0.1 eV, is highest (1.79) at −1.20 eV. It stays above half of that from −1.38 to −1.02 eV. Within 1.5 eV of the Fermi level it is lowest (0.13) at +0.75 eV.", "The remaining notes are on the crystal's structure and ground state.", "The ground state's moments on americium are the spins alone, without the orbital moments that spin–orbit coupling brings. The real moments on americium, and their order, may be quite different, or they may vanish.", "The magnetic order is undecided, since the lowest states are too close to rank with confidence.", "r²SCAN puts the filled 5f levels of americium too high and the empty ones too low, which can close a gap, and then makes its magnetic order unreliable. Such salts are usually insulators, so the real crystal may well have a gap.", "Spin–orbit coupling takes the ground state's density of states at the Fermi level from 0.57 to 0.68 per eV per atom."]}, "run_times": {"this_property": ["Our DFT code, r²SCAN single point with density of states (9 atoms, 484 k-points, 2,800-point k-mesh for the density of states, spin-polarised): 40 s on 16 vCPUs (Intel Xeon)."]}}